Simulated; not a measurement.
{"formula": "Sr4SbAs", "space_group": "P4/mmm", "property": "optical response and colour of a metal", "method": {"name": "r²SCAN+rVV10", "program": "dft", "known_error": "In our tests on 21 metals, its reflectance near 633 nm missed the measured one by 4 percentage points in the median, but by 19 to 28 in copper, TiN and AuAl₂, and in an earlier test by 38 in VN."}, "notes": ["The spectrum is that of independent particles, without local fields or spin–orbit coupling. The free electrons' damping isn't calculated, but taken as 0.1 eV. The transitions between bands are smeared by 0.1 eV, and their lifetimes, which would smooth peaks and dips, are left out.", "A reflectance is a flat surface's at normal incidence, and the colour is that of its mirror reflection in daylight. They and ε are means over polarisations. The film is free-standing and has that mean ε, and the sunlight is AM1.5G. The sphere is far smaller than the wavelength, and a value for a range is a mean over photon energy.", "The lowest plasmon is taken as the first energy at which ε₁ rises through zero with an ε₂ under 2, or under 5 if that zero is sharp. The strongest peak of energy loss can lie far higher."], "structure": {"cell": {"a": 5.354, "c": 7.625}, "sites": [["Sr", "4i", 0, 0.5, 0.2632], ["Sb", "1a", 0, 0, 0], ["As", "1d", 0.5, 0.5, 0.5]], "relaxed_in": "r²SCAN+rVV10", "starting_structure": "a calculated one from the Alexandria database"}, "values": {"unscreened_plasma_energy_of_free_electrons_eV": 3.0, "polarisation_of_plasmon_and_onset": "none, as they are those of the mean ε", "lowest_plasmon_eV": 1.08, "interband_onset_eV": null, "width_of_clear_window_above_plasmon_eV": 0.16, "reflectance_percent": {"450 nm": 26, "550 nm": 19, "633 nm": 19, "650 nm": 19}, "permittivity_at_633_nm": {"ε1": 4.8, "ε2": 3.0}, "interband_ε2": {"0.5 eV": 1.9, "0.75 eV": 0.82, "1 eV": 0.35, "1.25 eV": 1.1, "1.5 eV": 2.3, "2 eV": 2.8, "3 eV": 6.4, "5 eV": 5.3}, "colour_CIELAB": {"L*": 52, "a*": 3, "b*": -11, "C*": 11}, "sunlight_absorbed_by_an_opaque_piece_percent": 71, "daylight_through_a_10_nm_film_percent": 72, "width_of_hyperbolic_range_eV": 0.0, "absorption_of_a_small_sphere_in_water_um2_per_um3": {"400 to 700 nm": 7.5, "700 to 1350 nm": 11}, "mean_interband_ε2_from_800_to_2500_nm": 1.1}, "ground_state": {"method": "r²SCAN+rVV10", "program": "dft", "energy_above_hull_meV_per_atom": 107, "magnetic_order": "none"}, "notes_on_the_results": {"notes": ["The free electrons' plasma energy is 3.00 eV (3.0 across c and 3.1 along c). With the transitions between bands, the lowest plasmon lies at 1.08 eV, where the mean ε₁ rises through zero and ε₂, with the free electrons' part, is 1.2. By axis, the lowest plasmons are: 1.07 eV across c and 1.10 eV along c.", "Up to 8 eV, the mean ε₂ of the transitions between bands has local peaks of 3.1 at 1.8 eV and 14 at 3.9 eV. It is already over 1 at 0.3 eV, the lowest energy that is looked at, so no onset is given. But it falls under 1 higher up. Counting only energies below 5 eV, it stays there longest from 0.71 eV, and that stretch ends at 1.23 eV. It stays under 1 from the plasmon up to 1.23 eV, which is a clear window of 0.16 eV.", "Between 0.5 and 5 eV, a small sphere of it in water absorbs with its most prominent peak at 0.93 eV, where its cross-section for each volume is 66 μm² per μm³ and ε is −3.8 + 1.4i for the polarisation that absorbs most. The sphere's plasmon needs ε₁ near −3.5 and a small ε₂.", "From 5.36 eV to 5.58 eV, ε₁ is negative for one polarisation and positive for another. But to count as hyperbolic it has to be larger in size than ε₂ in both, and no such range is 0.05 eV wide. Within that stretch it comes nearest at 5.45 eV, where ε is 0.73 + 5.4i across c and −0.86 + 6.3i along c."]}, "run_times": {"this_property": ["r²SCAN+rVV10 single point with independent-particle optics (6 atoms, 256 k-points, 114 bands, k·p interpolation between the k-points): 88 s on 4 vCPUs (Intel Xeon)."]}}